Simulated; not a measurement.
{"formula": "Na2CO3", "space_group": "C2/m", "property": "surface energy and band edges", "of": {"face": "(0 0 1)", "termination": "half a plane of Na, with 2 O at 1.21 Å beneath it as cut"}, "method": {"name": "r²SCAN on a slab, with HSE06 for the band edges that are marked so", "program": "dft", "known_error": "In our tests on ten faces, ionisation energies were on average 0.4 eV off in HSE06 and 0.8 in r²SCAN, and up to 1.1 and 1.7 too low (MgO), and seven faces' affinities 0.3 and 0.4 eV off on average, and up to 0.9 and 1.2; the surface energy is untested."}, "notes": ["The cut leaves half of one plane on each side, and a face that ends in a whole plane can have very different values.", "The cut breaks 30.1 Na–O (2.28 to 2.83 Å) bonds per nm², for the two new faces together.", "The slab is bare and stoichiometric. A learned potential (PET-OMat) chose its cut and starting positions, from which r²SCAN relaxed it, with its middle held. A reconstruction may have been missed.", "The remaining notes are on the crystal's structure and ground state.", "The gap in r²SCAN is typically 20 to 30% too narrow, by our tests."], "caution": "Some of these results are doubtful; see the notes after them.", "structure": {"cell": {"a": 8.813, "b": 5.276, "c": 5.949, "beta": 103.11}, "sites": [["Na", "2a", 0, 0, 0], ["Na", "2c", 0, 0, 0.5], ["Na", "4i", 0.3312, 0, 0.2603], ["C", "4i", 0.3361, 0, 0.7504], ["O", "4i", 0.2125, 0, 0.8312], ["O", "8j", 0.1017, 0.2892, 0.2914]], "relaxed_in": "r²SCAN", "starting_structure": "a calculated one from the Materials Project", "slab": {"atoms": 72, "thickness_A": 17.4, "surface_cell": {"a": 5.14, "b": 9.06, "gamma": 88.2}}}, "values": {"surface_energy_J_per_m2": 0.36, "ionisation_energy_eV": 4.0, "electron_affinity_eV": -0.84, "ionisation_energy_hse06_eV": 4.92, "electron_affinity_hse06_eV": -1.1, "tensile_surface_stress_averaged_over_directions_N_per_m": 0.5, "outer_atoms_move_out_from_slab_middle_A": {"Na": 0.05}}, "ground_state": {"method": "r²SCAN", "program": "dft", "energy_above_hull_meV_per_atom": 0, "magnetic_order": "none"}, "notes_on_the_results": {"notes": ["Relaxing moves O atoms by up to 1.3 Å, so the values are of a face that has rearranged, and may no longer end as it was cut.", "Relaxed in a learned potential, the crystal itself gains a little by distorting, which may have lowered this surface energy by up to 0.02 J/m².", "The slab's lowest empty level lies 1.2 eV below the crystal's conduction band. It isn't counted as a state of the face, since it is bound by under 0.7 eV, if at all, and so probably spreads into the vacuum.", "Another cut of this face gives 0.38 J/m²."]}, "run_times": {"this_property": ["The learned potential PET-OMat, first guess at the structure, which DFT may not use (12 atoms): 8 s on 4 vCPUs (Intel Xeon).", "The learned potential PET-OMat, screening and relaxations of candidate slabs, 3 runs (at most 128 atoms): from 3.5 min (1 face) to 16 min (13 faces) on 16 vCPUs, summing to 25 min.", "r²SCAN relaxation in a fixed cell, 2 runs (cell with vacuum): 41 s (48 atoms, 8 k-points, 6 steps) and 77 s (36 atoms, 12 k-points, 8 steps) on 4 vCPUs (Intel Xeon 6975P-C).", "r²SCAN relaxation in a fixed cell, 8 runs (cell with vacuum): from 31 s (48 atoms, 8 k-points, 7 steps) to 67 s (120 atoms, 6 k-points, 8 steps) on 16 vCPUs (AMD EPYC), summing to 5.4 min.", "r²SCAN single point, 5 runs: from 8 s (12 atoms, 88 k-points) to 64 s (48 atoms, 12 k-points, cell with vacuum) on 4 vCPUs, summing to 2.3 min.", "r²SCAN single point, 14 runs: from 7 s (24 atoms, 48 k-points) to 42 s (120 atoms, 8 k-points, cell with vacuum) on 16 vCPUs (AMD EPYC), summing to 4.8 min.", "r²SCAN single point with band energies, 5 runs (cell with vacuum): from 44 s (72 atoms, 12 k-points, bands at 22 k-points) to 90 s (60 atoms, 16 k-points, bands at 38 k-points) on 16 vCPUs (AMD EPYC), summing to 5.3 min.", "r²SCAN single point with band energies (12 atoms, 48 k-points, bands at 1 k-point): 6 s on 4 vCPUs (AMD EPYC).", "HSE06 single point with band energies (12 atoms, 48 k-points, bands at 1 k-point): 9 s on 16 vCPUs (AMD EPYC).", "HSE06 single point, 4 runs (cell with vacuum): from 32 s (36 atoms, 9 k-points) to 95 s (60 atoms, 6 k-points) on 16 vCPUs (AMD EPYC), summing to 4.2 min.", "Together these used 12 vCPU-hours.", "These runs were for 5 cuts of its faces together."]}}